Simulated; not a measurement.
{"formula": "CuAl5", "space_group": "P4/mmm", "property": "relaxed structure and formation energy", "method": {"name": "r²SCAN", "program": "dft", "known_error": "On alloys and other crystals with few anions or none in our tests, it missed measured formation enthalpies by 0.05 eV per atom and volumes by 1.5% on average. Its competing phases and elements may have used any of our builds. Put on one zero, their energies agreed within 0.13 meV per atom in nine of ten, but about one magnetic run in fifty ended in another state."}, "notes": ["A learned potential took the relaxation's first steps, and DFT finished it. No distortion of lower symmetry was looked for, except any that an order of spins or orbitals brings, so the crystal may be unstable against one.", "The hull is built from a list of measured and predicted phases of these elements, in the same method. Most of those were relaxed by a learned potential and then loosely by DFT, which in a few left the potential's cell as it was.", "In our tests the cohesive energies of 22 transition metals missed by 0.4 eV per atom on average, and a compound carries its elements' errors in proportion.", "The states at the Fermi level are averaged over about 0.1 eV.", "A label such as Al1 counts that element's sites, in the structure's order.", "The formation energy is relative to fcc Cu and fcc Al.", "Our list of phases has no other structure of this formula, so none was compared."], "structure": {"cell": {"a": 2.811, "c": 11.418}, "sites": [["Cu", "1a", 0, 0, 0], ["Al", "1d", 0.5, 0.5, 0.5], ["Al", "2g", 0, 0, 0.3246], ["Al", "2h", 0.5, 0.5, 0.1456]], "relaxed_in": "r²SCAN", "before_relaxation": {"source": "a calculated one from the Alexandria database", "space_group": "P4/mmm", "cell": {"a": 2.857, "c": 11.401}, "sites": [["Cu", "1a", 0, 0, 0], ["Al", "1d", 0.5, 0.5, 0.5], ["Al", "2g", 0, 0, 0.3269], ["Al", "2h", 0.5, 0.5, 0.1468]]}}, "values": {"formation_energy_eV_per_atom": -0.056, "energy_above_hull_meV_per_atom": 50, "cohesive_energy_eV_per_atom": 3.7, "band_gap_eV": 0.0, "states_at_fermi_level_per_eV_per_atom": 0.35, "unenhanced_sommerfeld_coefficient_mJ_per_K2_per_mol_of_atoms": 0.83, "density_g_per_cm3": 3.65, "volume_Å3_per_atom": 15.04, "magnetic_order": "none", "dimensions_of_bonding": 3, "is_polar": false, "nearest_neighbours_Å": {"Cu–Al": 2.59, "Al–Al": 2.81}, "neighbours": {"Cu": "8 Al at 2.59 Å and 4 Cu at 2.81 Å [cuboctahedron]", "Al1": "12 Al (4 at 2.81 and 8 at 2.82 Å) [cuboctahedron]", "Al2": "12 Al (4 at 2.81, 4 at 2.82 and 4 at 2.85 Å) [cuboctahedron]", "Al3": "4 Cu at 2.59 Å and 8 Al (4 at 2.81 and 4 at 2.85 Å) [cuboctahedron]"}, "lowest_mixture_of_other_formulas": [{"formula": "CuAl2", "space_group": "Fm-3m", "share_of_atoms": 0.5, "formation_energy_eV_per_atom": -0.211, "structure_is_from": "the Materials Project"}, {"formula": "Al", "share_of_atoms": 0.5}], "energy_above_that_mixture_meV_per_atom": 50}, "notes_on_the_results": {"notes": ["The relaxed crystal is itself among the listed phases, one from Alexandria.", "No moments survive from a start with parallel spins."]}, "run_times": {"relaxation_and_ground_state": ["The learned potential PET-MAD, first guess at the structure, which DFT may not use (6 atoms): 15 s on 4 vCPUs (Intel Xeon).", "r²SCAN single point, 4 runs (6 atoms): from 5 s (98 k-points, spin-polarised) to 10 s (324 k-points, light settings) on 4 vCPUs, summing to 32 s.", "r²SCAN relaxation, 2 runs (6 atoms): 8 s (400 k-points, 7 steps) and 20 s (972 k-points, 6 steps) on 4 vCPUs.", "r²SCAN single point with band energies (6 atoms, 484 k-points, bands at 241 k-points): 8 s on 4 vCPUs (Intel Xeon 6975P-C).", "Together these used 5.5 vCPU-minutes."]}}